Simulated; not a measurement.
{"formula": "Rb2BaU2S7", "space_group": "I4/mmm", "property": "orbital make-up of the electronic states", "method": {"name": "r²SCAN+rVV10, with Löwdin's projections of the states", "program": "our DFT code", "known_error": "In our tests on 61 crystals, our DFT code and VASP agreed within 0.05 eV on a centre and 1 point on a share nine times in ten, but another choice of orbitals often changes a share by 10 to 60% of itself, and typically moves a centre by 0.1 eV, or by 0.3 for an early metal's d and 0.7 for a metal's p."}, "notes": ["Our DFT code projects the states on free atoms' orbitals, made orthogonal by Löwdin's method, and our own script averages over energy, so counts and shares are approximate.", "A shell's centre is the mean energy of the middle 80% of its filled states, over all its element's atoms, and its marks are the means around their 10% and 90% points. Its count includes its share of the bonds, so a formally empty shell has one too.", "Energies are from the valence-band top, and states are counted down to −12 eV, or −17 for Rb 4p, Ba 5p, U 6d and S 3p. A shell may have gaps between its marks, so its centre is a mean and needn't be a level. Weight in a distant band can pull a mark far out, and the centre too.", "In reality the 5f states of U are much changed by spin–orbit coupling and by correlation, which are left out, so their figures are only a rough guide.", "The shares of the highest filled and the lowest empty state are means over any states that are degenerate with them. Those within 0.3 eV can differ, since a flatter band nearby can outweigh that state.", "The rest of the states lies in shells that aren't named, such as most elements' outer s, or in no orbital, as between the atoms. Most metals' empty p shells aren't projected on, so their neighbours' counts and shares take in part of that weight.", "The empty d shell of Ba is projected on for the shares, and not for the counts.", "The d shells of Ba and U are wide enough to take in part of the neighbours' states, so their weight in the filled states can be too high.", "These states are calculated without spin–orbit coupling, which would split Ba 5p and Rb 4p.", "The remaining notes are on the crystal's structure and ground state.", "A partly filled 5f shell has several states in r²SCAN, and a calculation can end in one that is up to 0.1 eV per atom above the lowest, with another gap and another ranking of the magnetic orders.", "The ground state's moments on uranium are the spins alone, without the orbital moments that spin–orbit coupling brings. The real moments on uranium, and their order, may be quite different, or they may vanish.", "r²SCAN puts the filled 5f levels of uranium too high and the empty ones too low, so the real gap may be much wider than r²SCAN's.", "With spin–orbit coupling a gap in r²SCAN+rVV10 is usually too narrow, so it needn't be nearer the real one than the gap without.", "r²SCAN+rVV10 can choose the wrong magnetic order, or give one to a crystal that really has none."], "caution": "The crystal's structure or ground state is in some doubt; see the notes after the results.", "values": {"filled_shells": {"Rb 4p": {"electrons_per_atom": 6.0, "centre_eV": -10.13, "lower_mark_eV": -10.4, "upper_mark_eV": -10.0}, "Ba 5p": {"electrons_per_atom": 6.0, "centre_eV": -12.9, "lower_mark_eV": -13.1, "upper_mark_eV": -12.1}, "U 6d": {"electrons_per_atom": 2.8, "centre_eV": null, "lower_mark_eV": null, "upper_mark_eV": -1.6}, "U 5f": {"electrons_per_atom": 2.9, "centre_eV": -0.94, "lower_mark_eV": -2.4, "upper_mark_eV": 0.0}, "S 3p": {"electrons_per_atom": 4.6, "centre_eV": -1.91, "lower_mark_eV": -3.5, "upper_mark_eV": -0.8}}, "shares_within_0.3_eV_of_the_valence_band_top_percent": {"U 5f": 70, "S 3p": 29, "the rest": 1}, "shares_within_0.3_eV_of_the_conduction_band_bottom_percent": {"U 5f": 81, "S 3p": 10, "U 6d": 5, "Ba 5d": 1, "the rest": 4}, "shares_of_the_highest_filled_state_percent": {"U 5f": 99, "S 3p": 1}, "shares_of_the_lowest_empty_state_percent": {"U 5f": 84, "S 3p": 6, "U 6d": 6, "Ba 5d": 1, "the rest": 4}}, "structure": {"cell": {"a": 5.205, "c": 26.558}, "sites": [["Rb", "4e", 0, 0, 0.1845], ["Ba", "2a", 0, 0, 0], ["U", "4e", 0, 0, 0.4017], ["S", "2b", 0, 0, 0.5], ["S", "4e", 0, 0, 0.3094], ["S", "8g", 0, 0.5, 0.0879]], "relaxed_in": "r²SCAN+rVV10", "starting_structure": "a calculated one from the Alexandria database"}, "ground_state": {"method": "r²SCAN+rVV10", "program": "our DFT code", "energy_above_hull_meV_per_atom": 0, "magnetic_order": "antiferromagnetic", "kind_of_order_is_decided_in_this_method": false}, "notes_on_the_results": {"notes": ["Part of U 6d lies far down, among the s bands, which pull its lower mark down to −12.0 eV, and can pull its centre too, which comes out at −4.57 eV, so neither is given as a value.", "The highest energy at which Rb 4p holds most of the states is −9.88 eV, and the next band begins 5.75 eV above that. The highest energy at which Ba 5p holds most of the states is −12.78 eV, and the next band begins 0.05 eV above that.", "The remaining notes are on the crystal's structure and ground state.", "Its orders lie further apart than couplings of spins could put them, mostly by their fillings of the 5f orbitals, so the order is in doubt."]}, "run_times": {"this_property": ["Our DFT code, r²SCAN+rVV10 single point with density of states, 2 runs (24 atoms, 4×4×4 k-mesh, 8×8×8 k-mesh for the density of states, spin-polarised): 99 s to 3.5 min each on 16 vCPUs.", "Of these, the runs added for the analysis of the shells (methods run: r²SCAN+rVV10) used 26 vCPU-minutes.", "Of these, the runs added for the analysis of the band edges (methods run: r²SCAN+rVV10) used 55 vCPU-minutes.", "A calculation may also rest on runs that weren't added for it."]}}